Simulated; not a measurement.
{"formula": "CrSi4O10", "space_group": "P-1", "property": "relaxed structure and formation energy", "method": {"name": "r²SCAN+U (U = 1 eV on Cr)", "program": "dft", "known_error": "On oxides and halides with a U in our tests, it missed measured formation enthalpies by 0.03 eV per atom and volumes by 1% on average. Its competing phases and elements may have used any of our builds. Put on one zero, their energies agreed within 0.13 meV per atom in nine of ten, but about one magnetic run in fifty ended in another state."}, "notes": ["A learned potential took the relaxation's first steps, and DFT finished it. No distortion of lower symmetry was looked for, except any that an order of spins or orbitals brings, so the crystal may be unstable against one.", "The hull is built from a list of measured and predicted phases of these elements, in the same method. Most of those were relaxed by a learned potential and then loosely by DFT, which in a few left the potential's cell as it was.", "The energies of the metals with a U, and of O₂, F₂ and Cl₂, each have a shift that is fitted to measured formation enthalpies.", "A label such as Si1 counts that element's sites, in the structure's order.", "The formation energy is relative to Cr's fitted energy, diamond Si and O₂'s fitted energy.", "In our tests on oxides, the gap in r²SCAN with a U missed measured ones by 0.5 eV on average, and was about as often too wide as too narrow.", "r²SCAN+U can choose the wrong magnetic order, or give one to a crystal that really has none."], "caution": "Some of these results are doubtful; see the notes after them.", "structure": {"cell": {"a": 7.128, "b": 8.086, "c": 9.506, "alpha": 109, "beta": 102.5, "gamma": 108.19}, "sites": [["Cr", "2i", 0.2195, 0.1769, 0.0865], ["Si", "2i", 0.0985, 0.8991, 0.2625], ["Si", "2i", 0.2709, 0.6011, 0.2513], ["Si", "2i", 0.3318, 0.1194, 0.7721], ["Si", "2i", 0.4737, 0.7994, 0.611], ["O", "2i", 0.0684, 0.9657, 0.1141], ["O", "2i", 0.1039, 0.1105, 0.6863], ["O", "2i", 0.106, 0.6918, 0.2054], ["O", "2i", 0.1519, 0.3742, 0.1317], ["O", "2i", 0.3189, 0.055, 0.4036], ["O", "2i", 0.3236, 0.6352, 0.4352], ["O", "2i", 0.3456, 0.9207, 0.6803], ["O", "2i", 0.3591, 0.1517, 0.9559], ["O", "2i", 0.4451, 0.287, 0.2709], ["O", "2i", 0.4843, 0.6996, 0.2217]], "relaxed_in": "r²SCAN+U (U = 1 eV on Cr)", "before_relaxation": {"source": "a calculated one from the Alexandria database", "space_group": "P-1", "cell": {"a": 7.186, "b": 8.196, "c": 9.66, "alpha": 109.02, "beta": 102.37, "gamma": 108.43}, "sites": [["Cr", "2i", 0.2221, 0.1785, 0.0872], ["Si", "2i", 0.0987, 0.8982, 0.2605], ["Si", "2i", 0.271, 0.6031, 0.2546], ["Si", "2i", 0.3315, 0.1201, 0.7719], ["Si", "2i", 0.4713, 0.8004, 0.6129], ["O", "2i", 0.0681, 0.9628, 0.1121], ["O", "2i", 0.1031, 0.1106, 0.6874], ["O", "2i", 0.1054, 0.6914, 0.206], ["O", "2i", 0.1525, 0.3765, 0.1367], ["O", "2i", 0.3192, 0.0547, 0.4005], ["O", "2i", 0.3214, 0.638, 0.4374], ["O", "2i", 0.3428, 0.9208, 0.6813], ["O", "2i", 0.3633, 0.1563, 0.9557], ["O", "2i", 0.451, 0.2881, 0.2709], ["O", "2i", 0.4856, 0.7009, 0.2256]]}}, "values": {"formation_energy_eV_per_atom": -2.817, "energy_above_hull_meV_per_atom": 95, "band_gap_eV": 2.05, "gap_is_direct": false, "least_direct_gap_eV": 2.07, "density_g_per_cm3": 2.34, "volume_Å3_per_atom": 15.34, "magnetic_order": "ferromagnetic", "kind_of_order_is_decided_in_this_method": false, "net_moment_μB_per_formula_unit": 2.0, "dimensions_of_bonding": 3, "is_polar": false, "nearest_neighbours_Å": {"Si–O": 1.6, "Cr–O": 1.75}, "neighbours": {"Cr": "5 O (4 at 1.75 to 1.85 and 1 at 2.14 Å) [CrO₅ trigonal bipyramid]", "Si1, Si2, Si3 and Si4": "4 O at 1.60 to 1.66 Å [SiO₄ tetrahedron, angles 105 to 113°]", "O1": "1 Si at 1.66 Å and 2 Cr at 1.85 and 2.14 Å", "O2, O3, O5, O6 and O7": "2 Si at 1.60 to 1.64 Å (128 to 152° apart)", "O4, O8 and O9": "1 Si at 1.60 to 1.64 Å and 1 Cr at 1.75 to 1.82 Å (Si–O–Cr 131 to 140°)", "O10": "2 Si at 1.61 Å (153° apart)"}, "shortest_distances_of_other_pairs_Å": {"Si–Si": 2.92, "Cr–Si": 3.12, "Cr–Cr": 3.13}, "lowest_mixture_of_other_formulas": [{"formula": "SiO2", "space_group": "P3_221", "share_of_atoms": 0.8, "formation_energy_eV_per_atom": -3.12, "structure_is_from": "the Materials Project"}, {"formula": "CrO2", "space_group": "P4_2/mnm", "share_of_atoms": 0.2, "formation_energy_eV_per_atom": -2.077, "structure_is_from": "the Materials Project"}], "energy_above_that_mixture_meV_per_atom": 95}, "notes_on_the_results": {"notes": ["Through its 5 O, Cr shares an edge with 1 Cr, and corners with 5 Si. Through its 4 O, Si1 shares corners with 2 Cr and 3 Si (Si–O–Si 128 to 138°). Through their 4 O, Si2 to Si4 each share corners with 1 Cr and 3 Si (Si–O–Si 128 to 153°).", "No other structure of this formula was found to lie lower.", "The magnetic order is undecided, since the lowest states are too close to rank with confidence.", "Occupations of the d shells' natural orbitals, out of 1 for each spin, with U = 1 eV on Cr: Cr, majority 0.98, 0.97, 0.38, 0.36, 0.33 and minority 0.30, 0.28, 0.27, 0.16, 0.13.", "The electrons with a U may settle in several states, and this is the lowest that a search found in this cell.", "The band gap is indirect, from the zone-boundary point k = (0, 0, 0.5) to the zone-boundary point k = (0, 0.5, 0). Both edges of the gap belong to the majority spin. The least direct gap within one spin lies at the zone-boundary point k = (0, 0.5, 0). Here k is in the reciprocal axes of the conventional cell."]}, "run_times": {"relaxation_and_ground_state": ["The learned potential PET-OMat, first guess at the structure, which DFT may not use (30 atoms): 12 s on 4 vCPUs (Intel Xeon).", "r²SCAN+U single point, 31 runs: from 8 s (30 atoms, 12 k-points, spin-polarised, light settings) to 63 s (60 atoms, 50 k-points, spin-polarised) on 16 vCPUs (AMD EPYC), summing to 10 min.", "r²SCAN+U search for the lowest filling of the orbitals, 2 runs (30 atoms, 8 k-points, spin-polarised, light settings): 23 to 29 s each on 4 vCPUs (AMD EPYC).", "r²SCAN+U relaxation (30 atoms, 36 k-points, spin-polarised, 7 steps): 37 s on 16 vCPUs (AMD EPYC).", "r²SCAN+U single point with band energies, 2 runs (30 atoms, 100 k-points, spin-polarised): 48 s (bands at 46 k-points) and 63 s (bands at 94 k-points) on 16 vCPUs (AMD EPYC).", "Together these used 3.5 vCPU-hours."]}}